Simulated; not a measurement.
{"material": "amorphous Pb₄₀Bi₃₅Ga₂₅ oxide", "nominal_atomic_percent": {"Bi": 15.22, "Ga": 10.87, "O": 56.52, "Pb": 17.39}, "how_its_cells_were_made": "The learned potential PET-MAD-S 1.6 cooled 6 melts of about 100 atoms (starting temperature 3800 to 4300 K) at 84 to 96 K/ps, with its pressure corrected to DFT's, to 45% of their starting temperature, and then to 300 K in a few ps. VASP, in r²SCAN+rVV10 without spin, then relaxed each glass's atoms and volume at 0 K. Springs kept the hot anions from pairing. So fast a quench leaves more disorder than a real glass has, and the composition may really crystallise or unmix.", "cell": "Number 4 of 6. One cell's values scatter about the glass's.", "atoms_in_the_cell": {"Bi": 16, "Ga": 10, "O": 56, "Pb": 17}, "structure": {"method": "A learned potential's quench, last relaxed in r²SCAN+rVV10 by our DFT code.", "cubic_cell_side_angstrom": 12.058, "positions_angstrom": {"Bi": [[1.64, 2.98, 4.74], [7.18, 7.01, 11.72], [0.71, 3.63, 8.92], [2.26, 6.57, 11.42], [3.82, 3.57, 7.33], [4.43, 9.03, 10.5], [4.05, 6.94, 7.49], [0.98, 11.41, 10.93], [4.57, 1.26, 3.62], [1.36, 6.15, 3.33], [9.91, 0.62, 4.34], [6.6, 9.48, 8.04], [2.96, 9.3, 4.6], [4.86, 1.11, 9.62], [6.76, 10.43, 1.84], [10.59, 5.55, 11.74]], "Ga": [[9.71, 10.23, 6.15], [3.66, 11.52, 0.7], [7.54, 10.88, 10.63], [0.15, 8.43, 0.61], [10.96, 1.93, 10.92], [5.44, 4.42, 1.65], [7.01, 2.57, 6.54], [7.71, 2.94, 3.26], [11.48, 9.24, 3.63], [6.92, 11.48, 5.16]], "O": [[5.26, 5.6, 3.03], [2.34, 8.32, 10.21], [7.44, 0.84, 6.16], [11.71, 7.24, 3.84], [2.28, 7.29, 4.92], [3.38, 2.72, 9.27], [6.87, 11.48, 8.98], [2.34, 10.01, 6.5], [12.05, 10.31, 8.74], [8.89, 9.93, 7.73], [11.61, 3.37, 11.9], [11.96, 7.08, 11.35], [5.22, 5.39, 6.67], [6.16, 2.8, 2.2], [5.73, 2.72, 7.82], [11.73, 9.85, 11.57], [10.75, 9.02, 5.34], [6.91, 3.45, 4.91], [9.59, 5.75, 5.56], [6.63, 8.15, 1.36], [3.7, 11.97, 10.99], [10.98, 11.19, 3.25], [3.01, 5.34, 8.32], [8.59, 10.83, 4.75], [5.77, 10.42, 6.13], [9.24, 2.3, 10.37], [10.54, 11.88, 6.48], [4.31, 7.09, 11.97], [1.2, 9.83, 3.66], [5.11, 7.36, 9.26], [4.45, 9.94, 8.5], [6.93, 9.17, 10.41], [3.77, 1.03, 1.71], [1.48, 3.19, 2.54], [8.93, 4.2, 2.78], [0.45, 4.72, 4.74], [9.12, 6.9, 0.47], [10.98, 8.89, 1.88], [10.88, 4.34, 8.19], [3.9, 4.23, 0.6], [8.57, 3.02, 7.38], [3.17, 11.94, 4.44], [1.21, 2.89, 7.06], [5.82, 2.35, 11.0], [6.95, 11.72, 0.11], [1.75, 7.67, 1.12], [9.36, 11.0, 10.49], [11.23, 5.42, 1.69], [6.01, 11.77, 3.55], [6.6, 4.96, 0.29], [8.41, 1.27, 2.88], [0.3, 1.4, 4.84], [11.97, 1.69, 9.36], [1.9, 10.95, 0.74], [11.52, 0.52, 11.99], [4.75, 10.23, 1.4]], "Pb": [[11.35, 6.88, 6.07], [8.96, 0.5, 8.31], [1.19, 12.01, 2.94], [9.46, 6.43, 2.91], [5.03, 4.49, 10.63], [10.28, 9.19, 9.59], [0.55, 0.37, 7.1], [8.83, 4.18, 9.17], [7.58, 2.0, 0.28], [3.94, 11.53, 6.91], [10.12, 10.93, 0.86], [4.5, 7.65, 2.04], [10.31, 3.72, 5.98], [11.16, 3.18, 2.1], [6.62, 5.71, 4.89], [2.39, 2.62, 0.58], [1.29, 8.7, 8.09]]}}, "density": {"method": "The volume that VASP's r²SCAN+rVV10 gave after the learned potential's quench.", "known_error": "It was 4% from the measured density (root mean square) in 45 oxide glasses and dense films.", "g_per_cm3": 8.01}, "thermal_conductivity": {"method": "Calculated by the harmonic theory of Allen and Feldman, in r²SCAN+rVV10 without spin, by our plane-wave PAW DFT code. That relaxed the cell's atoms again at its volume, to 0.003 eV/Å, and found its force constants by perturbation theory, at 500 eV and Γ. They were interpolated to 4×4×4 wavevectors, with the long-ranged forces of the Born charges. A mode's diffusivity sums its couplings to the others by the heat flux, and we gave that sum's delta function a Gaussian's standard deviation of 0.72 meV, which is four spacings of the lower half of the modes. The modes have Bose–Einstein statistics, and the structure is frozen at every temperature. Anharmonicity, the long free paths of sound waves, any electrons' heat and a film's interfaces are left out.", "known_error": "It usually reads low, and it failed its check on films. For about 55 bulk oxide glasses at room temperature, it gave a median 0.8 of the measured value, and 0.65 to 1.1 for eight in ten. About a quarter of those were measured as diffusivities, which we multiplied by our own heat capacities. For 19 oxide and nitride films the median was 0.8 too, but that range was 0.5 to 1.6, and it predicted the changes between one laboratory's films no better than assuming none. In–Zn and In–Ga–Zn oxides read 0.45 to 0.75, and no oxide of Hf or Zr could be checked. Other temperatures are nearly unchecked, and the cold values can be much lower still, as Si₃N₄'s was at 100 K.", "at_300_k_w_per_m_k": 0.425, "along_x_y_and_z_at_300_k_w_per_m_k": [0.412, 0.393, 0.47], "by_temperature_w_per_m_k": {"100 K": 0.265, "150 K": 0.331, "200 K": 0.375, "250 K": 0.405, "300 K": 0.425, "400 K": 0.448, "500 K": 0.461, "600 K": 0.468}}, "dielectric_response": {"method": "Perturbation theory in r²SCAN+rVV10 by our DFT code, on a shifted 2×2×2 mesh, with the ions' part from the harmonic modes at Γ. One soft mode can dominate that part in a cell.", "known_error": "These weren't themselves checked against measurements. In 356 oxide cells both constants were a median 2% above those of a method in VASP, whose static constant erred by about 25% against measured oxides. That one was 1.6 to 1.8 times too high for five of nine films with much La or Zr, and only 0.4 to 0.6 of the four highest measured constants, those of Nb₂O₅, SrTa₂O₆, LaLuO₃ and a bismuth borate.", "electronic_dielectric_constant": 5.1, "static_dielectric_constant": 25.7, "mean_born_charges_e": {"Bi": 3.74, "Ga": 2.95, "O": -2.48, "Pb": 2.92}}, "run_times": ["r²SCAN+rVV10 relaxation, perturbation theory with a field and Allen–Feldman sums in our DFT code (99 atoms): 900 s on 16 vCPUs (AMD EPYC)."]}